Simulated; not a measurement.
{"formula": "Sc2InSn", "space_group": "P4/mmm", "property": "plasma frequency and Fermi velocity", "method": {"name": "r²SCAN", "program": "The DFT code and BoltzTraP2 26.3.1", "known_error": "In our tests on 28 metals, its plasma frequencies missed the measured ones by 13% in the median and were mostly too high, most of all in the magnets Fe and FeSn, at 1.7 and 2.6 times the measured."}, "notes": ["BoltzTraP2 interpolated the bands from 1848 irreducible k-points. The sums over the Fermi surface are at 300 K, without spin–orbit coupling. The plasma frequency is Drude's, unscreened. All electrons are taken to have one mean free path λ, which isn't calculated. Correlations that make electrons heavier are left out.", "These are the figures of the magnetic order that is given, and can change much with that order.", "The remaining notes are on the crystal's structure and ground state.", "r²SCAN can give a metal moments that are too large, or that the real one lacks, and can choose the wrong order."], "caution": "The crystal's structure or ground state is in some doubt; see the notes after the results.", "structure": {"cell": {"a": 4.527, "c": 4.368}, "sites": [["Sc", "2e", 0, 0.5, 0.5], ["In", "1a", 0, 0, 0], ["Sn", "1c", 0.5, 0.5, 0]], "relaxed_in": "r²SCAN", "starting_structure": "a calculated one from the Alexandria database"}, "values": {"plasma_frequency_eV": 4.38, "rms_fermi_velocity_1e5_m_per_s": 5.38, "resistivity_times_mean_free_path_1e-16_ohm_m2": 14.9, "lowest_plasma_frequency_eV": 3.79, "highest_plasma_frequency_eV": 4.65, "resistivity_times_mean_free_path_along_best_axis_1e-16_ohm_m2": 13.7, "resistivity_times_mean_free_path_along_worst_axis_1e-16_ohm_m2": 18.1}, "ground_state": {"method": "r²SCAN", "program": "dft", "energy_above_hull_meV_per_atom": 61, "magnetic_order": "antiferromagnetic", "kind_of_order_is_decided_in_this_method": false}, "notes_on_the_results": {"notes": ["The plasma frequency is 4.65 eV in the ab plane and 3.79 along c, with a root mean square of 4.38. On their own k-mesh, these sums have 0.57 states per eV and atom at the Fermi level.", "The resistivity times λ is 13.7 × 10⁻¹⁶ Ω m² in the ab plane and 18.1 along c, with a harmonic mean of 14.9.", "The remaining notes are on the crystal's structure and ground state.", "The magnetic order is undecided, since the lowest states are too close to rank with confidence."]}, "run_times": {"this_property": ["r²SCAN single point with band energies, 10 runs (8 atoms, 1,210 k-points, spin-polarised): from 12 s (bands at 288 k-points) to 42 s (bands at 726 k-points) on 16 vCPUs, summing to 4.2 min.", "BoltzTraP2, band interpolation and Boltzmann transport, 5 runs (8 atoms, 10 bands): from 7 s (54 irreducible k-points) to 29 s (1,848 irreducible k-points) on 4 vCPUs, summing to 66 s.", "Together these used 71 vCPU-minutes."]}}